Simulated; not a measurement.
{"material": "amorphous Si₆₂Al₃₁B₇ oxide", "nominal_atomic_percent": {"Al": 11.03, "B": 2.49, "O": 64.41, "Si": 22.06}, "how_its_cells_were_made": "The learned potential PET-MAD-S 1.6 cooled 6 melts of about 101 atoms (starting temperature 3900 to 4500 K) at 110 to 120 K/ps, with its pressure corrected to DFT's, to 45% of their starting temperature, and then to 300 K in a few ps. VASP, in r²SCAN+rVV10 without spin, then relaxed each glass's atoms and volume at 0 K. Springs kept the hot anions from pairing. So fast a quench leaves more disorder than a real glass has, and the composition may really crystallise or unmix.", "cell": "Number 1 of 6. One cell's values scatter about the glass's.", "atoms_in_the_cell": {"Al": 11, "B": 3, "O": 65, "Si": 22}, "structure": {"method": "A learned potential's quench, last relaxed in r²SCAN+rVV10 by our DFT code.", "cubic_cell_side_angstrom": 11.314, "positions_angstrom": {"Al": [[4.28, 6.11, 9.23], [8.02, 2.66, 4.19], [2.57, 8.29, 7.71], [7.66, 0.34, 11.27], [2.58, 10.25, 10.47], [6.53, 7.64, 10.68], [0.76, 9.07, 0.69], [2.61, 1.9, 0.46], [2.77, 10.68, 2.39], [5.99, 9.98, 5.99], [8.38, 0.81, 6.56]], "B": [[5.2, 10.35, 3.46], [9.68, 7.24, 5.89], [8.99, 7.56, 9.74]], "O": [[1.74, 5.24, 6.67], [1.4, 7.54, 8.73], [7.71, 3.95, 10.1], [9.54, 3.39, 3.47], [1.18, 2.52, 11.13], [1.12, 5.09, 10.68], [9.57, 8.51, 6.37], [0.42, 1.83, 4.03], [8.6, 6.6, 5.39], [0.11, 9.58, 7.94], [1.03, 7.44, 0.36], [8.8, 8.19, 2.22], [7.61, 4.86, 7.62], [4.8, 10.28, 4.76], [10.9, 6.6, 5.95], [7.24, 3.78, 5.13], [6.56, 10.13, 3.18], [10.34, 3.54, 9.96], [4.46, 10.69, 2.41], [4.98, 1.88, 9.01], [6.79, 7.01, 3.54], [6.05, 5.95, 5.85], [5.49, 3.57, 7.05], [8.61, 5.62, 2.35], [8.65, 1.55, 10.62], [2.74, 2.79, 6.75], [3.11, 1.76, 4.41], [5.57, 9.96, 7.69], [2.27, 0.17, 6.24], [9.09, 10.55, 3.4], [9.29, 1.92, 5.37], [9.15, 3.48, 0.96], [7.19, 1.6, 7.5], [2.36, 5.73, 1.64], [10.27, 8.02, 9.79], [1.99, 3.51, 2.79], [3.28, 0.54, 10.65], [2.0, 10.25, 3.83], [4.21, 7.59, 8.11], [10.84, 9.72, 1.62], [7.37, 11.15, 5.43], [7.45, 1.35, 3.29], [6.13, 6.11, 9.58], [0.09, 10.22, 5.48], [2.34, 9.87, 0.9], [6.0, 0.53, 11.02], [2.21, 1.1, 2.05], [3.57, 4.78, 8.44], [4.75, 1.16, 6.48], [2.32, 8.86, 6.14], [3.42, 6.5, 10.67], [11.1, 3.95, 5.52], [9.49, 11.04, 7.19], [3.23, 9.66, 8.93], [7.96, 8.35, 10.01], [6.74, 8.47, 5.78], [8.38, 10.46, 0.88], [11.17, 4.86, 2.08], [1.22, 3.5, 8.63], [6.81, 6.99, 0.92], [5.32, 8.79, 10.21], [1.25, 5.68, 4.12], [4.21, 2.57, 0.21], [8.81, 6.21, 9.48], [0.88, 9.7, 10.3]], "Si": [[0.58, 5.4, 5.58], [7.64, 11.13, 3.78], [1.92, 2.03, 3.38], [5.64, 2.03, 7.54], [1.72, 10.17, 5.4], [7.02, 7.06, 5.14], [9.64, 4.44, 2.13], [2.37, 4.08, 7.66], [10.56, 2.72, 4.68], [3.22, 1.44, 6.01], [9.28, 9.72, 1.99], [7.72, 6.99, 2.23], [8.97, 3.11, 10.7], [4.76, 1.42, 10.54], [6.6, 4.53, 6.39], [7.54, 5.26, 9.18], [4.79, 9.07, 8.74], [2.02, 6.22, 0.11], [10.43, 9.85, 6.71], [1.38, 5.0, 2.66], [0.64, 3.66, 10.12], [0.3, 8.61, 9.19]]}}, "density": {"method": "The volume that VASP's r²SCAN+rVV10 gave after the learned potential's quench.", "known_error": "It was 4% from the measured density (root mean square) in 45 oxide glasses and dense films.", "g_per_cm3": 2.28}, "thermal_conductivity": {"method": "Calculated by the harmonic theory of Allen and Feldman, in r²SCAN+rVV10 without spin, by our plane-wave PAW DFT code. That relaxed the cell's atoms again at its volume, to 0.003 eV/Å, and found its force constants by perturbation theory, at 500 eV and Γ. They were interpolated to 4×4×4 wavevectors, with the long-ranged forces of the Born charges. A mode's diffusivity sums its couplings to the others by the heat flux, and we gave that sum's delta function a Gaussian's standard deviation of 1.5 meV, which is four spacings of the lower half of the modes. The modes have Bose–Einstein statistics, and the structure is frozen at every temperature. Anharmonicity, the long free paths of sound waves, any electrons' heat and a film's interfaces are left out.", "known_error": "It usually reads low, and it failed its check on films. For about 55 bulk oxide glasses at room temperature, it gave a median 0.8 of the measured value, and 0.65 to 1.1 for eight in ten. About a quarter of those were measured as diffusivities, which we multiplied by our own heat capacities. For 19 oxide and nitride films the median was 0.8 too, but that range was 0.5 to 1.6, and it predicted the changes between one laboratory's films no better than assuming none. In–Zn and In–Ga–Zn oxides read 0.45 to 0.75, and no oxide of Hf or Zr could be checked. Other temperatures are nearly unchecked, and the cold values can be much lower still, as Si₃N₄'s was at 100 K.", "at_300_k_w_per_m_k": 0.888, "along_x_y_and_z_at_300_k_w_per_m_k": [0.892, 0.871, 0.9], "by_temperature_w_per_m_k": {"100 K": 0.432, "150 K": 0.606, "200 K": 0.73, "250 K": 0.82, "300 K": 0.888, "400 K": 0.981, "500 K": 1.04, "600 K": 1.08}}, "dielectric_response": {"method": "Perturbation theory in r²SCAN+rVV10 by our DFT code, on a shifted 2×2×2 mesh, with the ions' part from the harmonic modes at Γ. One soft mode can dominate that part in a cell.", "known_error": "These weren't themselves checked against measurements. In 356 oxide cells both constants were a median 2% above those of a method in VASP, whose static constant erred by about 25% against measured oxides. That one was 1.6 to 1.8 times too high for five of nine films with much La or Zr, and only 0.4 to 0.6 of the four highest measured constants, those of Nb₂O₅, SrTa₂O₆, LaLuO₃ and a bismuth borate.", "electronic_dielectric_constant": 2.22, "static_dielectric_constant": 4.36, "mean_born_charges_e": {"Al": 2.65, "B": 2.14, "O": -1.63, "Si": 3.19}}, "run_times": ["r²SCAN+rVV10 relaxation, perturbation theory with a field and Allen–Feldman sums in our DFT code (101 atoms): 503 s on 16 vCPUs (AMD EPYC)."]}